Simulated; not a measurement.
{"title": "Ligand's swap with surface hydrogen, on Si(100)-(2×1), with one H on each dimer atom: WCl₅ swaps Cl for the hydrogen of Si–H", "sort": "ligand's swap with surface hydrogen", "process": "Steps of this sort occur in area-selective deposition. These molecules and this surface are one of many combinations that were calculated for comparison, and need not be a working process.", "equation": "Si–H* + WCl₅ → Si–Cl* + WHCl₄", "notation": "A star marks what is bound to the surface.", "surface": "Si(100)-(2×1), with one H on each dimer atom", "molecules": ["WCl₅, tungsten pentachloride"], "series": [{"series": "on Si(100)-(2×1), with one H on each dimer atom: MCl₅ swaps Cl for the hydrogen of Si–H", "what_changes": "the central atom M", "here": "W"}], "method": {"slab": "The slab was cut from the bulk crystal, with 7 atomic layers and an H-capped back. The lowest 2 layers and their H are held. The cell has r²SCAN+rVV10's own lattice constants. This is the flat monohydride, whereas a wafer that was last cleaned in HF is rougher and richer in H. For this record DFT relaxed all but the 32 held atoms of the slab's 80 (Si₅₆H₂₄), in a periodic cell of 10.87 by 10.87 Å at 90° (1.18 nm²) that is 27.5 Å high. Any DFT that went into making the slab beforehand, as for its lattice constants, was done in our DFT code, another plane-wave PAW code.", "dft": "Plane-wave PAW DFT in VASP 6.6.1, with a cutoff of 500 eV, a 2×2 mesh of k-points shifted from Γ by 0.5 and 0.5 of a step, Gaussian smearing of 0.01 eV and a dipole correction. Each gas is one molecule in a box, at the same cutoff. The PAW datasets are VASP's Cl_h, H_GW, Si and W_sv_GW, whose projectors are applied in real space on slabs. Structures were converged on r²SCAN+rVV10's own forces, to 0.03 eV/Å unless a doubt says otherwise, by our optimiser, in which a learned potential only chooses the next point. Each energy is then a single point from a fresh start, with its total moment held at a whole number. Where a closed shell on a slab had orbitals that polarise easily, or a narrow gap, a start with opposed moments was tried too, and a triplet if that won, if the gap was narrow or, in r²SCAN+rVV10, if one atom had filled and empty levels close together. A molecule with a small gap was tried at other total moments. Other methods began from r²SCAN+rVV10's moments, and on a slab kept an open shell's total. The lowest state is given, and that search can miss a lower one. The values in HSE06-D3(BJ), rev-vdW-DF2 and RPBE are such single points on r²SCAN+rVV10's structures, and not those methods' own minima or saddles. RPBE has no dispersion term, so can put a state that dispersion binds, as it does a large adsorbed molecule, far too high. Short launches in RPBE start each run, seed its spins, and print the charges of r²SCAN+rVV10's orbitals, which they then hold still. Their energies and forces, of which VASP can warn, aren't used.", "search": "Paths were searched with the potential PET-MAD (PET-MAD-S 1.6, learned from r²SCAN without spin), with D3(BJ) added. From 2 choices of reacting atoms it relaxed 221 poses with the bonds half made, tried to climb from 38 of them to saddles, and drove the bonds from 20 other starts, and found 32 paths, repeats included. A second learned potential made 140 further searches for saddles and relaxed 200 poses of the adsorbed gas. 6 of the lowest paths were then tried in DFT. A path, or another reaction altogether, may exist.", "zero_point_terms": "They are harmonic, from the vibrations of 12 atoms at and around the reacting bonds, with all the others held. Each is for r²SCAN+rVV10's own states, and needn't suit a method whose value is between others. DFT's are from central differences of 0.03 Å, which soften the turning of an X–H, so that a free H₂'s or HF's reads up to about 200i cm⁻¹. "}, "known_errors": ["This sort of step hasn't been checked against measurements. Where 17 of our saddles' energies from the gas were set against experiments, mostly for small molecules on silicon and metals, r²SCAN+rVV10 was off by 0.38 eV on average (70% of their mean size), and too low in 16. On the same structures the error was 0.30 eV (55%) in rev-vdW-DF2, 0.28 eV (51%) in RPBE. These checks, and any counts of repeated searches, are from calculations in our DFT code, another code. On our DFT code's structures for 81 cases, VASP's barriers and energies differed from that code's by a mean 0.016 eV in r²SCAN+rVV10 (1.4% of their mean size), by 0.009 eV or less in HSE06-D3(BJ) and RPBE (under 1%), and by 0.031 eV in rev-vdW-DF2 (3%). In the 38 quickest of 64 cases that were repeated whole, r²SCAN+rVV10's values differed by a median 0.013 eV (1%). But three of those searches ended with another path or site, and had values up to fourfold, or 1.5 eV, apart.", "In 97 random steps of this kind, searched with one potential, a second search with twice the tries found a path more than 0.1 eV lower, or one with no barrier, in 16, where barriers averaged 0.9 eV. Three slower ones hadn't ended, and neither search can find a mechanism that wasn't among its routes.", "In our DFT code, a finer k-mesh moved barriers and reaction energies by under 0.01 eV on average (under 1%), and by 0.17 eV at most.", "Energies are electronic ones, extrapolated to no smearing, with no zero-point, thermal or entropy terms and no spin–orbit coupling. They hold for this slab and coverage, and the slab's size wasn't varied for this case."], "reacting_bonds": {"where_the_product's_search_began": "at a SiH bonded to three Si", "bonds_to_form": ["Si55–Cl82", "W81–H79"], "bonds_to_break": ["Si55–H79"], "bonds_free_to_break_or_stay": ["W81–Cl82"]}, "outcome": "No path for this step was found, so the barrier is unknown. One search ended thus: “The search hadn't ended after 100 DFT calculations.” The product is the lowest that a separate search with the potential found, relaxed by DFT.", "values": [{"quantity": "barrier", "definition": "No path was found.", "eV": null}, {"quantity": "adsorption energy", "definition": "The energy of the adsorbed complex less that of the reactants apart. It's negative where the gas binds, before it reacts. Only places near the reacting sites were searched.", "eV": {"r²SCAN+rVV10": -0.8, "HSE06-D3(BJ)": -1.06, "rev-vdW-DF2": -0.81, "RPBE": 0.48}, "agreement": "The slab's 3 methods with dispersion agree on the sign, and span 0.26 eV, or 32% of r²SCAN+rVV10's value. RPBE, without dispersion, has the opposite sign to r²SCAN+rVV10.", "zero_point_term_to_add_eV": {"r²SCAN+rVV10": 0.02}}, {"quantity": "reaction energy", "definition": "The energy of the products apart less that of the reactants apart. It's negative where the step releases energy.", "eV": {"r²SCAN+rVV10": 0.01, "HSE06-D3(BJ)": -0.13, "rev-vdW-DF2": 0.01, "RPBE": 0.01}, "agreement": "The slab's 3 methods with dispersion lie on both sides of zero, and span 0.14 eV.", "zero_point_term_to_add_eV": {"r²SCAN+rVV10": 0.01}}], "notes": ["HSE06-D3(BJ)'s exact exchange is on VASP's coarser grid (PRECFOCK = Fast). "], "states": {"about": "All of these are r²SCAN+rVV10's, unless a key names another method. An atom's number is its place in the cell, and a bonded neighbour is any atom within about 1.3 times the sum of the covalent radii, which at a saddle can be a mere contact. Energies count from the surface before the step, with any arriving gas far away. Stiff vibrations are the harmonic ones above 1300 cm⁻¹, of the atoms around the reacting bonds alone. An atom's moment is that within its Voronoi cell. A slab's gap and edges are those of the whole thin slab at its k-points, surface states and underside included, so they aren't the material's own. Those points omit Γ, so they can overstate even the slab's gap, and serve only to compare states. Where a molecule has no bound empty level, its LUMO is a state of its box. The dipole is the whole cell's, and is positive where its positive end is on top. Bader's charges are left out where their basins were doubtful, and on a slab with covalent bonds between like atoms, where their signs can mislead. Hirshfeld's are on another scale, and are usually several times smaller. ", "in_order": [{"state": "the surface before the step", "is": "a minimum", "lengths_Å": {"Si55–H79": 1.49}, "stiff_vibrations_per_cm": [2153, 2159], "bonded_neighbours_Å": {"Si55": "H79 1.49, Si47 2.35, Si42 2.36, Si54 2.41", "H79": "Si55 1.49"}, "hirshfeld_charges_e": {"Si55": 0.07, "H79": -0.07}, "gap_eV": {"r²SCAN+rVV10": 1.69, "HSE06-D3(BJ)": 2.12}, "band_edges_from_the_vacuum_eV": {"r²SCAN+rVV10": {"highest_filled": -5.25, "lowest_empty": -3.56}, "HSE06-D3(BJ)": {"highest_filled": -5.5, "lowest_empty": -3.38}}, "dipole_e_Å": 0.04}, {"state": "the arriving gas", "is": "a molecule of WCl₅", "lengths_Å": {"W81–Cl82": 2.31}, "bonded_neighbours_Å": {"W81": "Cl86 2.23, Cl85 2.23, Cl83 2.24, Cl84 2.31, Cl82 2.31", "Cl82": "W81 2.31"}, "hirshfeld_charges_e": {"Cl82": -0.21}, "moments_muB": {"molecule": 1.0, "W81": 0.79}, "homo_lumo_gap_eV": {"r²SCAN+rVV10": 0.53, "HSE06-D3(BJ)": 1.55}}, {"state": "the adsorbed complex", "is": "a minimum off the path, the lowest that was found with the gas whole, which may lie at another site", "energy_eV": -0.8, "lengths_Å": {"W81–Cl82": 2.28, "W81–H79": 1.92, "W81–Si55": 3.39}, "stiff_vibrations_per_cm": [2072, 2173], "bonded_neighbours_Å": {"Si55": "H79 1.54, Si42 2.34, Si47 2.34, Si54 2.39", "H79": "Si55 1.54, W81 1.92", "W81": "H79 1.92, Cl86 2.25, Cl84 2.27, Cl82 2.28, Cl83 2.32, Cl85 2.34", "Cl82": "W81 2.28"}, "hirshfeld_charges_e": {"Si55": 0.08, "H79": -0.13, "Cl82": -0.09}, "moments_muB": {"cell": 1.0, "W81": 0.74}, "gap_eV": {"r²SCAN+rVV10": 0.58, "HSE06-D3(BJ)": 1.08}, "dipole_e_Å": -0.37}, {"state": "the surface after the step", "is": "a minimum", "lengths_Å": {"Si55–Cl82": 2.08}, "stiff_vibrations_per_cm": [2163], "bonded_neighbours_Å": {"Si55": "Cl82 2.08, Si47 2.35, Si42 2.35, Si54 2.41", "Cl82": "Si55 2.08"}, "hirshfeld_charges_e": {"Si55": 0.1, "Cl82": -0.12}, "gap_eV": {"r²SCAN+rVV10": 1.67, "HSE06-D3(BJ)": 2.1}, "band_edges_from_the_vacuum_eV": {"r²SCAN+rVV10": {"highest_filled": -5.46, "lowest_empty": -3.78}, "HSE06-D3(BJ)": {"highest_filled": -5.72, "lowest_empty": -3.61}}, "dipole_e_Å": -0.09}, {"state": "the leaving gas", "is": "a molecule of WHCl₄", "lengths_Å": {"W81–H79": 1.68}, "stiff_vibrations_per_cm": [2081], "bonded_neighbours_Å": {"H79": "W81 1.68", "W81": "H79 1.68, Cl84 2.23, Cl83 2.23, Cl86 2.28, Cl85 2.28"}, "hirshfeld_charges_e": {"H79": -0.1}, "moments_muB": {"molecule": 1.0, "W81": 0.77}, "homo_lumo_gap_eV": {"r²SCAN+rVV10": 0.82, "HSE06-D3(BJ)": 1.82}}]}, "structures": {"about": "Positions in Å of the reacting groups and the atoms that hold them, with the vacuum along +z. The slab is periodic in its plane, so two bonded atoms may be printed a cell apart. The minima and saddles are r²SCAN+rVV10's.", "the surface before the step": "Si42 6.87 9.44 13.72; Si47 9.59 12.15 13.72; Si54 10.36 8.66 14.94; Si55 8.66 10.36 14.94; H79 8.28 10.74 16.33", "the surface after the step": "Si42 6.86 9.43 13.71; Si47 9.59 12.16 13.71; Si54 10.37 8.66 14.93; Si55 8.66 10.36 14.90; Cl82 8.12 10.91 16.84"}, "run_times": ["search for the step's paths with the learned potential PET-MAD and D3(BJ) (86 atoms): 2,623 s on 16 vCPUs (AMD EPYC).", "first guesses at the step's saddles with the learned potential PET-MAD and D3(BJ) (86 atoms): 220 s on 16 vCPUs (AMD EPYC).", "searches for saddles and their ends with a learned potential, and not DFT, 3 runs (86 atoms): 27 to 264 s each on one shared H100.", "turning groups about their bonds, with no energies: 2 s on 4 vCPUs (Intel Xeon).", "relaxations with a learned potential, and not DFT, 2 runs (80 to 86 atoms): 10 to 18 s each on one shared H100.", "checks of the proposed structures with the learned potential PET-MAD and D3(BJ), 2 runs (86 atoms): 29 to 115 s each on 8 vCPUs (Intel Xeon).", "r²SCAN+rVV10 relaxation in VASP, with the learned potential PET-MAD choosing the steps (80 atoms): 533 s on 16 vCPUs (AMD EPYC).", "r²SCAN+rVV10 single point in VASP, after a rough start in RPBE, 7 runs (80 to 86 atoms): 221 to 5,617 s each on 32 vCPUs (AMD EPYC, Intel Xeon).", "r²SCAN+rVV10 relaxation of a molecule in VASP, with the learned potential PET-MAD choosing the steps, 2 runs (6 atoms): 578 to 1,656 s each on 8 vCPUs (AMD EPYC, Intel Xeon).", "r²SCAN+rVV10 single point of a molecule in VASP, after a rough start in RPBE, 2 runs (6 atoms): 616 to 889 s each on 8 vCPUs (AMD EPYC, Intel Xeon).", "r²SCAN+rVV10 search for saddles and their ends in VASP, with the learned potential PET-MAD choosing the steps (86 atoms): 86,636 s on 32 vCPUs (AMD EPYC).", "r²SCAN+rVV10 relaxation in VASP, with the learned potential PET-MAD choosing the steps, 7 runs (80 to 86 atoms): 286 to 19,804 s each on 32 vCPUs (AMD EPYC, Intel Xeon).", "search for the lowest product with the learned potential PET-MAD and D3(BJ) (86 atoms): 68 s on 16 vCPUs (Intel Xeon).", "rev-vdW-DF2 single point of a molecule in VASP, after a rough start in RPBE, 2 runs (6 atoms): 399 to 3,749 s each on 8 vCPUs (AMD EPYC).", "RPBE single point of a molecule in VASP, after a rough start in RPBE, 2 runs (6 atoms): 136 to 1,553 s each on 8 vCPUs (AMD EPYC).", "HSE06-D3(BJ) single point of a molecule in VASP, after a rough start in RPBE, 2 runs (6 atoms): 511 to 915 s each on 8 vCPUs (AMD EPYC).", "rev-vdW-DF2 single point in VASP, after a rough start in RPBE, 2 runs (80 atoms): 309 to 389 s each on 16 vCPUs (AMD EPYC).", "RPBE single point in VASP, after a rough start in RPBE, 2 runs (80 atoms): 165 to 210 s each on 16 vCPUs (AMD EPYC).", "HSE06-D3(BJ) single point in VASP, after a rough start in RPBE, 3 runs (80 to 86 atoms): 702 to 5,727 s each on 32 vCPUs (AMD EPYC, Intel Xeon).", "r²SCAN+rVV10 force constants by finite differences in VASP, 3 runs (80 to 86 atoms): 2,672 to 8,900 s each on 32 vCPUs (AMD EPYC).", "r²SCAN+rVV10 force constants by finite differences in VASP, 2 runs (6 atoms): 8,636 to 20,051 s each on 8 vCPUs (AMD EPYC, Intel Xeon).", "rev-vdW-DF2 single point in VASP, after a rough start in RPBE (86 atoms): 822 s on 32 vCPUs (AMD EPYC).", "RPBE single point in VASP, after a rough start in RPBE (86 atoms): 906 s on 32 vCPUs (AMD EPYC)."]}